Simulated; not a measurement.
{"formula": "CaIrSb", "space_group": "Pnma", "property": "optical response and colour of a metal", "method": {"name": "r²SCAN", "program": "dft", "known_error": "In our tests on 21 metals, its reflectance near 633 nm missed the measured one by 4 percentage points in the median, but by 19 to 28 in copper, TiN and AuAl₂, and in an earlier test by 38 in VN."}, "notes": ["The spectrum is that of independent particles, without local fields or spin–orbit coupling. The free electrons' damping isn't calculated, but taken as 0.1 eV. The transitions between bands are smeared by 0.1 eV, and their lifetimes, which would smooth peaks and dips, are left out.", "A reflectance is a flat surface's at normal incidence, and the colour is that of its mirror reflection in daylight. They and ε are means over polarisations. The film is free-standing and has that mean ε, and the sunlight is AM1.5G. The sphere is far smaller than the wavelength, and a value for a range is a mean over photon energy.", "The lowest plasmon is taken as the first energy at which ε₁ rises through zero with an ε₂ under 2, or under 5 if that zero is sharp. The strongest peak of energy loss can lie far higher. Over 8 eV ε₁ often grazes zero, so the plasmon can be many eV wide, and another zero could have counted. Its energy hasn't been tested against measurement."], "structure": {"cell": {"a": 7.347, "b": 4.56, "c": 7.738}, "sites": [["Ca", "4c", 0.0137, 0.25, 0.1922], ["Ir", "4c", 0.304, 0.25, 0.9064], ["Sb", "4c", 0.1786, 0.25, 0.5848]], "relaxed_in": "r²SCAN", "starting_structure": "a calculated one, made by putting other elements into a structure from the Materials Project or the Crystallography Open Database and relaxing it with the learned potential PET-OMat"}, "values": {"unscreened_plasma_energy_of_free_electrons_eV": 3.76, "least_unscreened_plasma_energy_over_polarisations_eV": 3.04, "polarisation_of_plasmon_and_onset": "along b", "lowest_plasmon_eV": 16.25, "interband_onset_eV": null, "reflectance_percent": {"450 nm": 37, "550 nm": 39, "633 nm": 51, "650 nm": 53}, "permittivity_at_633_nm": {"ε1": -1.2, "ε2": 9.2}, "interband_ε2": {"0.5 eV": 61, "0.75 eV": 37, "1 eV": 26, "1.25 eV": 18, "1.5 eV": 14, "2 eV": 8.8, "3 eV": 9.1, "5 eV": 7.0}, "plasmonic_quality_−ε1/ε2_at_633_nm": 0.13, "colour_CIELAB": {"L*": 70, "a*": 9, "b*": 5, "C*": 10}, "sunlight_absorbed_by_an_opaque_piece_percent": 46, "daylight_through_a_10_nm_film_percent": 44, "width_of_hyperbolic_range_eV": 0.0, "absorption_of_a_small_sphere_in_water_um2_per_um3": {"400 to 700 nm": 23, "700 to 1350 nm": 7.0}, "mean_interband_ε2_from_800_to_2500_nm": 29}, "ground_state": {"method": "r²SCAN", "program": "dft", "energy_above_hull_meV_per_atom": 20, "magnetic_order": "none"}, "notes_on_the_results": {"notes": ["The free electrons' plasma energy is 3.76 eV (3.0 along a, 4.4 along b and 3.6 along c). The plasmon is given for light polarised along b, where the crystal conducts best. That polarisation's ε₁ first rises through zero at 2.41 eV, but with an ε₂ of 5.4 that is too damped to count as a plasmon. The lowest zero that is sharp, or has little loss, is the plasmon at 16.25 eV.", "Up to 8 eV, the mean ε₂ of the transitions between bands has local peaks of 11 at 2.6 eV, 8.1 at 4.4 eV and 8.1 at 6.2 eV. For light polarised along b, the ε₂ of the transitions between bands is already over 1 at 0.3 eV, the lowest energy that is looked at, so no onset is given. A clear window, in which it stays under 1 just above the plasmon, is looked for only where the plasmon lies under 5 eV.", "At 633 nm, by axis, ε is 6.5 + 13i along a, −5.5 + 6.2i along b and −4.7 + 8.7i along c. Depending on the polarisation, it reflects 41% along a, 59% along b and 54% along c, a contrast of 19 points by the unrounded values.", "Between 0.5 and 5 eV, a small sphere of it in water absorbs with its most prominent peak at 2.14 eV, where its cross-section for each volume is 27 μm² per μm³ and ε is −2.6 + 5.7i for the polarisation that absorbs most. By 5 eV that cross-section has risen further, to 48. The sphere's plasmon needs ε₁ near −3.5 and a small ε₂.", "From 1.07 eV to 2.40 eV, ε₁ is negative for one polarisation and positive for another, and that is the widest of several such stretches. But to count as hyperbolic it has to be larger in size than ε₂ in both, and no such range is 0.05 eV wide. Within that stretch it comes nearest at 1.88 eV, where ε is 6.5 + 12i along a, −7.0 + 6.8i along b and −5.3 + 10i along c."]}, "run_times": {"this_property": ["r²SCAN single point with independent-particle optics (12 atoms, 224 k-points, 112-point k-mesh for the optics, 200 bands, k·p interpolation between the k-points): 3.4 min on 4 vCPUs (AMD EPYC)."]}}